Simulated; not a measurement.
{"formula": "BeCdSi2P4", "space_group": "I-4", "property": "second-order optical susceptibility", "method": {"name": "r²SCAN perturbation theory to third order, for the electrons at low frequency with the ions held", "program": "The DFT code, with our own scripts for the figures over directions", "known_error": "In our tests on 17 crystals with gaps over 1.5 eV in r²SCAN, a main entry was typically 15% from the one measured with infrared light and at worst 3 times it, in NaNO₂, and small entries were far rougher."}, "notes": ["The response has local fields but no excitons, and keeps r²SCAN's own gap, which is about 1.7 eV on its k-mesh, though a mesh can miss the band edges.", "d is half of χ⁽²⁾, in Voigt's notation with x, y and z along a, b and c. Symmetry, and Kleinman's at low frequency, gives the entries that aren't listed, and all change sign in the inverted crystal.", "A powder's d is Kurtz and Perry's root mean square over orientations, which ignores phase matching. The largest d is a size, without its sign.", "The remaining notes are on the crystal's structure and ground state.", "The gap in r²SCAN is typically 20 to 30% too narrow, by our tests."], "structure": {"cell": {"a": 5.376, "c": 10.466}, "sites": [["Be", "2a", 0, 0, 0], ["Cd", "2c", 0, 0.5, 0.25], ["Si", "2b", 0, 0, 0.5], ["Si", "2d", 0, 0.5, 0.75], ["P", "8g", 0.2257, 0.2668, 0.8856]], "relaxed_in": "r²SCAN", "starting_structure": "a calculated one from the Open Quantum Materials Database"}, "values": {"powder_d_pm_per_V": 42.9, "largest_d_with_pump_and_harmonic_polarised_alike_pm_per_V": 58.6, "light_polarised_for_that_d": "at θ = 55° from z and φ = 43° from x", "d_pm_per_V": {"d14": -50.6, "d31": -3.01}, "refractive_indices_for_light_polarised": {"across c": 3.051, "along c": 3.086}, "miller_ratio_pm_per_V": 0.073}, "ground_state": {"method": "r²SCAN", "program": "dft", "energy_above_hull_meV_per_atom": 48, "magnetic_order": "none"}, "notes_on_the_results": {"notes": ["Miller's ratio is the powder's d over the cube of the mean linear susceptibility. The run bounds its own numerical error at 0.01 pm/V in an entry of d."]}, "run_times": {"this_property": ["r²SCAN DFPT Raman tensors and χ⁽²⁾ with their ground state (8 atoms, 5×5×5 k-mesh, 9×9×9 k-mesh for the density and further k-points of its own for the field's response): 4.2 min on 16 vCPUs (AMD EPYC)."]}}